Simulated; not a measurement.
{"formula": "Rb2SbB3O8", "space_group": "P2_1/c", "property": "point defect", "of": {"defect": "Si on B's site", "site": ["B", "4e", 0.0989, 0.1666, 0.7073]}, "method": {"name": "r²SCAN supercell at one k-point, searched from several starting structures in PBEsol, corrected for its size, and set against HSE06's band edges", "program": "VASP 6.6.1, with our DFT code for the band edges and the permittivity, and pydefect 0.10.1 for the correction"}, "notes": ["Charges from +1 to −1 were calculated, in a supercell of 112 atoms whose images lie 11.5 Å apart. There, at one mean-value k-point, away from Γ, VASP relaxed twelve defect structures with PBEsol, and then, with r²SCAN, the best at each charge that the defect held. A relaxation stops, often at its first step in the second functional, once it is predicted to gain under 4 meV more in the first or 8 meV in the second, and that gain is counted. One that runs out of steps may have up to 50 meV left. The size correction (after Kumagai and Oba) uses a static permittivity of 6.2 to 7.1 by axis. Of three sites it is on the one that is lowest at a charge of +1, by 0.62 and 2.27 eV in PBEsol. Its other charges were started only there, and on another site its levels may differ.", "The remaining notes are on the crystal's structure and ground state.", "The gap in r²SCAN is typically 20 to 30% too narrow, by our tests."], "caution": "Some of these results are doubtful; see the notes after them.", "structure": {"cell": {"a": 5.97, "b": 11.368, "c": 11.376, "beta": 103.67}, "sites": [["Rb", "4e", 0.2103, 0.0995, 0.416], ["Rb", "4e", 0.2504, 0.0977, 0.0175], ["Sb", "4e", 0.3695, 0.6902, 0.7193], ["B", "4e", 0.0989, 0.1666, 0.7073], ["B", "4e", 0.2423, 0.7405, 0.4468], ["B", "4e", 0.3332, 0.5237, 0.2046], ["O", "4e", 0.0155, 0.736, 0.9015], ["O", "4e", 0.0479, 0.6526, 0.7068], ["O", "4e", 0.1507, 0.0499, 0.6631], ["O", "4e", 0.2907, 0.641, 0.1806], ["O", "4e", 0.3094, 0.2276, 0.7701], ["O", "4e", 0.3078, 0.6614, 0.5416], ["O", "4e", 0.4159, 0.7153, 0.8979], ["O", "4e", 0.4506, 0.5175, 0.7403]], "relaxed_in": "r²SCAN", "starting_structure": "a measured one from the Crystallography Open Database"}, "values": {"host_band_gap_eV": 5.67, "stable_charges": [1], "further_charges_may_be_stable": true, "transition_levels": [], "formation_energy_with_fermi_level_at_valence_band_top_eV": {"+1": -2.39}, "formation_energy_with_fermi_level_in_mid_gap_eV": 0.45, "growth_for_these_energies": {"favours_the_defect": "most", "chemical_potentials_from_elements_at_0_K_eV": {"Si": -5.18, "B": -3.55}, "in_equilibrium_with": ["solid Rb₂B₄O₇ from the Materials Project", "solid RbSb₃O₅ (structure by analogy)", "solid RbSbO₂ from the Materials Project", "solid RbSbSiO₅ (structure by analogy)"]}}, "ground_state": {"method": "r²SCAN", "program": "our DFT code", "energy_above_hull_meV_per_atom": 0, "magnetic_order": "none"}, "notes_on_the_results": {"notes": ["Aligned by the mean electrostatic potential, HSE06's valence-band top lies 0.85 eV below r²SCAN's, and its conduction-band bottom 0.36 eV above r²SCAN's, whose gap is 4.46 eV with the supercell's settings. These values leave out spin–orbit coupling, which hardly changes the ground state's gap. Unless it is said below, a deep level stays put while those edges move, so its depth changes by that edge's shift.", "At a charge of +1, it has 4 O at 1.61 Å, where B had 4 O at 1.46 to 1.49 Å. At a charge of −1, it has 4 O at 1.58 to 1.65 Å, where B had 4 O at 1.46 to 1.49 Å, and 3 O atoms have moved 0.8 to 1.0 Å off their sites.", "The following capture's numbers are only for information, and aren't settled, since the energy of one of its two charges isn't. At a charge of −1 the defect can capture a hole from the valence-band top, which frees 3.62 eV. The atoms then move, by 5.3 amu^½ Å in mass-weighted distance, and give 1.55 eV to phonons, so the emission peaks at 2.07 eV. Of that relaxation, 0.34 eV is the correction for the cell's size, mostly for the ions' polarisation beyond it. The motion and its forces are only those within the cell. By the forces that set off that motion, the phonons' mean energy is 63 meV, and so the Huang–Rhys factor is 25. That makes the band 0.73 eV wide at half its height in the cold, and 0.80 eV at 300 K. The two states' parabolas cross 0.69 eV up, which is the classical barrier to capture without light. Any error in HSE06's gap passes into these energies. This capture is at the level (0/−1), 3.62 eV above the valence-band top and 2.05 eV below the conduction-band bottom. That isn't among the levels above, since the state at a charge of 0 misses being stable by 0.45 eV where it comes nearest. In that state, with one unpaired electron and 34% of the atoms' spin on one Sb, it has 4 O at 1.59 to 1.64 Å, where B had 4 O at 1.46 to 1.49 Å.", "At a charge of −1, but for the move of the conduction-band bottom to HSE06's, electrons are bound hardly more deeply than in the perfect crystal, if at all, and may lie on the host. So that charge isn't counted. Whether a charge more negative than +1 is stable isn't known, since that turns on an energy that this method can't give.", "These numbers aren't settled, and are only for information. With the Fermi level at the valence-band top, the formation energy came out at 2.13 eV at a charge of 0 and 5.75 eV at −1. Counted from the valence-band top, the runs put the level (+1/−1) at 4.07 eV.", "O₂ is taken as no richer than at 1000 K and 1 bar, and all else is at 0 K. With the Fermi level less than 2.39 eV above the valence-band top its energy is below zero, so it would form until it had pushed the Fermi level back.", "Only the nearest neighbours are listed, so longer bonds may be left out. HSE06 often makes so wide a gap too narrow, by a few tenths of an eV or, in the widest, by over 2 eV, so levels may lie further from one edge or both than is given, and one just inside the true gap may be missed. The edges' error also passes into the formation energies of charged states, and of those with a shallow or localised carrier."], "on_the_method": {"known_error": "Twenty donors' levels were 0.15 eV from measured ones on average, but the seven deeper than 0.1 eV were 0.4 off and the worst 1.4; formation energies were 0.5 eV off for Schottky and Frenkel pairs, nearly all in halides, and a like calculation of neutral oxygen vacancies was 0.8 eV off."}}, "run_times": {"this_property": ["Our DFT code, r²SCAN single point (56 atoms, 16 k-points): 12 s on 16 vCPUs (Intel Xeon).", "Our DFT code, HSE06 single point with band energies (56 atoms, 8 k-points, bands at 1 k-point): 4.4 min on 32 vCPUs (Intel Xeon).", "Our DFT code, r²SCAN single point with band energies (56 atoms, 36 k-points, bands at 4 k-points): 16 s on 16 vCPUs (Intel Xeon).", "Our DFT code, r²SCAN DFPT Γ-point phonons, permittivity and Born charges with their ground state (56 atoms, 16 k-points, further k-points of its own for the field's response): 2.1 min on 16 vCPUs (AMD EPYC).", "pydefect, finite-size charge corrections, 12 runs: 2 to 4 s each on 4 vCPUs, summing to 31 s.", "Its runs, timed or not, include those on the perfect crystal, and any on an element, but not those behind its hull of competing phases."]}}